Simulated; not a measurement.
{"formula": "Ba2DyBiO6", "space_group": "Fm-3m", "property": "elastic stiffness", "method": {"name": "r²SCAN, from the stresses under strains of about 1% with the atoms relaxed, at 0 K", "program": "our DFT code", "known_error": "In our tests of r²SCAN on semiconductors and insulators without moments, the bulk modulus was typically 6% from the measured one (167 crystals), and the shear modulus 4%, mostly too high (57)."}, "notes": ["The constants are the independent ones, in Voigt's notation.", "The first three moduli are a polycrystal's, as Hill's means of Reuss's and Voigt's bounds, and they give the sound speeds and the Debye temperature. The hydrostatic bulk modulus is a single crystal's, in the limit of zero pressure. The minimum conductivity is Cahill's estimate of what vibrations alone would carry in the same solid fully disordered, at high temperature, and isn't the crystal's.", "An elastically stable crystal can still have unstable vibrations.", "With 4f held in the core, any softening from those electrons' order or their response to a strain is left out. In our tests on 19 such crystals of trivalent lanthanides, eight of them elements, the bulk modulus was typically 4% from the measured one.", "The values leave out spin–orbit coupling.", "The remaining notes are on the crystal's structure and ground state.", "A real form can lie above another if it is made at high pressure or temperature. DFT can also misrank two forms, as r²SCAN puts rutile above anatase, and hcp Co above bcc.", "Dy is calculated as trivalent, with its 4f electrons held in the core, so their moment and levels are left out. Its PAW file is pslibrary's, regenerated with an added f projector that was set by agreement with VASP.", "The gap in r²SCAN is usually too narrow, but the 4f levels that are left out, above all Pr's and Tb's, can really lie inside a wide gap, and make the real one narrower still.", "The ground state's values with spin–orbit coupling are our DFT code's without it, plus the changes that VASP finds in r²SCAN, since our DFT code can't add it with our PAW files that hold 4f electrons in the core."], "values": {"bulk_modulus_GPa": 131, "shear_modulus_GPa": 77.1, "young_modulus_GPa": 193, "poisson_ratio": 0.25, "elastically_stable": true, "elastic_constants_GPa": {"C11": 263, "C12": 65.1, "C44": 65.3}, "density_g_per_cm3": 7.74, "hydrostatic_bulk_modulus_GPa": 131, "bulk_modulus_bounds_GPa": [131, 131], "shear_modulus_bounds_GPa": [75.5, 78.7], "universal_anisotropy_index": 0.21, "bulk_over_shear_modulus": 1.7, "young_moduli_along_x_y_z_GPa": [237, 237, 237], "linear_compressibilities_along_x_y_z_per_TPa": [2.55, 2.55, 2.55], "longitudinal_sound_speed_km_per_s": 5.5, "transverse_sound_speed_km_per_s": 3.16, "mean_sound_speed_km_per_s": 3.51, "debye_temperature_K": 415, "minimum_lattice_thermal_conductivity_W_per_m_K": 1.0}, "structure": {"cell": {"a": 8.605}, "sites": [["Ba", "8c", 0.25, 0.25, 0.25], ["Dy", "4a", 0, 0, 0], ["Bi", "4b", 0.5, 0.5, 0.5], ["O", "24e", 0.2571, 0, 0]], "relaxed_in": "r²SCAN", "starting_structure": "a measured one from the Crystallography Open Database"}, "ground_state": {"method": "r²SCAN", "program": "our DFT code", "energy_above_hull_meV_per_atom": 6, "magnetic_order_without_4f_moments": "none"}, "notes_on_the_results": {"notes": ["The remaining notes are on the crystal's structure and ground state.", "The crystal lies 6 meV per atom above another structure of this formula, one built by analogy with a form of Ba₂TbBiO₆, in space group C2/m."]}, "run_times": {"this_property": ["Our DFT code, r²SCAN relaxation in a fixed cell for the elastic constants, 2 runs (10 atoms, 5×5×5 k-mesh): 26 s (4 steps) and 26 s (3 steps) on 4 vCPUs (AMD EPYC)."]}}